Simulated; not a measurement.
{"formula": "NiCuZnAl", "space_group": "F-43m", "property": "plasma frequency and Fermi velocity", "method": {"name": "r²SCAN", "program": "The DFT code and BoltzTraP2 26.3.1", "known_error": "In our tests on 28 metals, its plasma frequencies missed the measured ones by 13% in the median and were mostly too high, most of all in the magnets Fe and FeSn, at 1.7 and 2.6 times the measured."}, "notes": ["BoltzTraP2 interpolated the bands from 145 irreducible k-points. The sums over the Fermi surface are at 300 K, without spin–orbit coupling. The plasma frequency is Drude's, unscreened. All electrons are taken to have one mean free path λ, which isn't calculated. Correlations that make electrons heavier are left out."], "structure": {"cell": {"a": 5.788}, "sites": [["Ni", "4a", 0, 0, 0], ["Cu", "4b", 0.5, 0.5, 0.5], ["Zn", "4c", 0.25, 0.25, 0.25], ["Al", "4d", 0.75, 0.75, 0.75]], "relaxed_in": "r²SCAN", "starting_structure": "a calculated one from the Open Quantum Materials Database"}, "values": {"plasma_frequency_eV": 8.06, "rms_fermi_velocity_1e5_m_per_s": 9.77, "resistivity_times_mean_free_path_1e-16_ohm_m2": 7.44}, "ground_state": {"method": "r²SCAN", "program": "dft", "energy_above_hull_meV_per_atom": 67, "magnetic_order": "none"}, "notes_on_the_results": {"notes": ["On their own k-mesh, these sums have 0.32 states per eV and atom at the Fermi level."]}, "run_times": {"this_property": ["r²SCAN single point with band energies, 3 runs (4 atoms, 1,024 k-points): from 8 s (bands at 56 k-points) to 17 s (bands at 320 k-points) on 4 vCPUs (Intel Xeon), summing to 34 s.", "BoltzTraP2, band interpolation and Boltzmann transport, 2 runs (4 atoms, 3 bands): 8 s (145 irreducible k-points) and 9 s (56 irreducible k-points) on 4 vCPUs (AMD EPYC).", "Together these used 3.4 vCPU-minutes."]}}